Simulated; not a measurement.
{"formula": "MgZnMnSiO6", "space_group": "Cmce", "property": "electric field gradients and quadrupole couplings", "method": {"name": "r²SCAN+U (U = 1.7 eV on Mn)", "program": "dft", "known_error": "In our tests on 74 crystals, none a known magnet or with a U, 83 quadrupole couplings lay typically 10% from the measured ones, but small ones can be far off, and in four salts with nearly degenerate d orbitals Fe's Mössbauer splittings were mostly 1.6 to 3 times too large."}, "notes": ["The gradients are for atoms at rest. Vzz is the tensor's principal value of largest size. A coupling is the size of eQVzz/h, for the isotope's tabulated quadrupole moment Q (Stone, IAEA, INDC(NDS)-0833, 2021). A site's number counts its element's sites in the structure's order.", "The gradients are those of the magnetic state, whose order, uneven filling of the orbitals or slight distortion can give a site a gradient or an asymmetry that the structure's symmetry forbids. Where it makes a site's atoms differ, the largest is given. An NQR line leaves out the hyperfine field of that order, which would split it.", "The remaining notes are on the crystal's structure and ground state.", "In our tests on oxides, the gap in r²SCAN with a U missed measured ones by 0.5 eV on average, and was about as often too wide as too narrow.", "r²SCAN+U can choose the wrong magnetic order, or give one to a crystal that really has none."], "caution": "Some of these results are doubtful; see the notes after them.", "structure": {"cell": {"a": 5.898, "b": 8.234, "c": 17.515}, "sites": [["Mg", "8c", 0.25, 0.25, 0], ["Zn", "8e", 0.25, 0.1148, 0.25], ["Mn", "8f", 0, 0.0142, 0.5839], ["Si", "8f", 0, 0.1312, 0.8469], ["O", "8d", 0.2938, 0, 0], ["O", "8f", 0, 0.2244, 0.5767], ["O", "8f", 0, 0.2438, 0.4191], ["O", "8f", 0, 0.2585, 0.2698], ["O", "16g", 0.2302, 0.0166, 0.8445]], "relaxed_in": "r²SCAN+U (U = 1.7 eV on Mn)", "starting_structure": "a calculated one from the Materials Project"}, "values": {"sites": {"Mg": {"Vzz_1e21_V_per_m2": -1.58, "asymmetry": 0.61, "isotope": "25Mg", "quadrupole_coupling_size_MHz": 7.59, "highest_NQR_line_MHz": 2.14}, "Zn": {"Vzz_1e21_V_per_m2": 3.53, "asymmetry": 0.25, "isotope": "67Zn", "quadrupole_coupling_size_MHz": 10.4, "highest_NQR_line_MHz": 3.09}, "Mn": {"Vzz_1e21_V_per_m2": -4.55, "asymmetry": 0.14, "Vzz_axis": "towards a neighbouring O", "isotope": "55Mn", "quadrupole_coupling_size_MHz": 36.3, "highest_NQR_line_MHz": 10.8}, "Si": {"Vzz_1e21_V_per_m2": -0.4, "asymmetry": 0.02}, "O1": {"Vzz_1e21_V_per_m2": -8.49, "asymmetry": 0.48, "isotope": "17O", "quadrupole_coupling_size_MHz": 5.26, "highest_NQR_line_MHz": 1.51}, "O2": {"Vzz_1e21_V_per_m2": 11.5, "asymmetry": 0.07, "isotope": "17O", "quadrupole_coupling_size_MHz": 7.14, "highest_NQR_line_MHz": 2.14}, "O3": {"Vzz_1e21_V_per_m2": 6.17, "asymmetry": 0.42, "isotope": "17O", "quadrupole_coupling_size_MHz": 3.82, "highest_NQR_line_MHz": 1.11}, "O4": {"Vzz_1e21_V_per_m2": 6.12, "asymmetry": 0.9, "isotope": "17O", "quadrupole_coupling_size_MHz": 3.79, "highest_NQR_line_MHz": 1.02}, "O5": {"Vzz_1e21_V_per_m2": -9.25, "asymmetry": 0.38, "isotope": "17O", "quadrupole_coupling_size_MHz": 5.72, "highest_NQR_line_MHz": 1.67}}}, "ground_state": {"method": "r²SCAN+U", "program": "dft", "energy_above_hull_meV_per_atom": 100, "magnetic_order": "ferromagnetic", "kind_of_order_is_decided_in_this_method": false}, "notes_on_the_results": {"notes": ["Among the atoms of Mn, Vzz lies along 2 different directions.", "By Löwdin's projections, Mn's d orbitals hold 4.99 electrons, and dxy + dx²−y² − (dxz + dyz)/2 − dz² is −0.16, with z along the axis of Vzz. These counts move charge from anions to cations, so they compare only between sites with like neighbours, and to about 0.03 electron. A positive imbalance makes Vzz more positive, but uneven p orbitals, which aren't counted, often outweigh it.", "Where the asymmetry is near 1, Vzz's sign and axis say little.", "The remaining notes are on the crystal's structure and ground state.", "The magnetic order is undecided, since the lowest states are too close to rank with confidence.", "The gap depends on the order: in r²SCAN+U and on the same k-points, another state, with opposed spins and no net moment, has a gap that is 0.27 eV wider."]}, "run_times": {"this_property": ["r²SCAN+U single point with electric field gradients (40 atoms, 128 k-points, spin-polarised): 51 s on 16 vCPUs (AMD EPYC).", "r²SCAN+U single point (40 atoms, 128 k-points, spin-polarised): 63 s on 16 vCPUs (AMD EPYC).", "Together these used 30 vCPU-minutes."]}}